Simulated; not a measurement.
{"formula": "CeRhGe", "space_group": "Pnma", "property": "a calculation that gave no result", "of": {"calculation": "magnetocrystalline anisotropy", "settings": {"functional": "r2SCAN", "self-consistent": false}}, "method": {"name": "magnetocrystalline anisotropy, for the crystal as relaxed in r²SCAN", "program": "dft"}, "notes": ["The remaining notes are on the crystal's structure and ground state.", "A real form can lie above another if it is made at high pressure or temperature. DFT can also misrank two forms, as r²SCAN puts rutile above anatase, and hcp Co above bcc.", "r²SCAN leaves the 4f electron of trivalent Ce at the Fermi level, which can make an insulator a metal. A partly filled 4f shell has several states in r²SCAN, and a calculation can end in one that is up to 0.1 eV per atom above the lowest.", "r²SCAN can give a metal moments that are too large, or that the real one lacks, and can choose the wrong order."], "caution": "The crystal's structure or ground state is in some doubt; see the notes after the results.", "structure": {"cell": {"a": 7.13, "b": 4.521, "c": 7.356}, "sites": [["Ce", "4c", 0.024, 0.25, 0.1977], ["Rh", "4c", 0.2922, 0.25, 0.919], ["Ge", "4c", 0.1771, 0.25, 0.5872]], "relaxed_in": "r²SCAN", "starting_structure": "a calculated one from the Materials Project"}, "ground_state": {"method": "r²SCAN", "program": "dft", "energy_above_hull_meV_per_atom": 22, "magnetic_order": "ferromagnetic", "kind_of_order_is_decided_in_this_method": false}, "notes_on_the_results": {"notes": ["The anisotropy is not settled, since the spins' response to spin–orbit coupling could not be solved.", "The remaining notes are on the crystal's structure and ground state.", "The crystal lies 22 meV per atom above another structure of this formula, one from Alexandria in space group Pmmn.", "The magnetic order is undecided, since the lowest states are too close to rank with confidence."]}, "run_times": {"this_calculation": ["r²SCAN single point with force-theorem magnetic anisotropy, stopped by an error (12 atoms, 250 k-points, spin-polarised): 1.8 min on 16 vCPUs (AMD EPYC)."]}}